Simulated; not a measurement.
{"formula": "TiTa3Co2", "space_group": "Fmm2", "property": "optical response and colour of a metal", "method": {"name": "r²SCAN", "program": "dft", "known_error": "In our tests on 21 metals, its reflectance near 633 nm missed the measured one by 4 percentage points in the median, but by 19 to 28 in copper, TiN and AuAl₂, and in an earlier test by 38 in VN."}, "notes": ["The spectrum is that of independent particles, without local fields or spin–orbit coupling. The free electrons' damping isn't calculated, but taken as 0.1 eV. The transitions between bands are smeared by 0.1 eV, and their lifetimes, which would smooth peaks and dips, are left out.", "A reflectance is a flat surface's at normal incidence, and the colour is that of its mirror reflection in daylight. They and ε are means over polarisations. The film is free-standing and has that mean ε, and the sunlight is AM1.5G. The sphere is far smaller than the wavelength, and a value for a range is a mean over photon energy.", "The lowest plasmon is taken as the first energy at which ε₁ rises through zero with an ε₂ under 2, or under 5 if that zero is sharp. The strongest peak of energy loss can lie far higher. Over 8 eV ε₁ often grazes zero, so the plasmon can be many eV wide, and another zero could have counted. Its energy hasn't been tested against measurement.", "The remaining notes are on the crystal's structure and ground state.", "r²SCAN puts the magnetic metals Cr, Fe and Co too low in energy beside many of their compounds, so one that has been made can seem unstable, most of all where that element is among its competing phases."], "structure": {"cell": {"a": 4.991, "b": 8.497, "c": 8.535}, "sites": [["Ti", "4a", 0, 0, 0], ["Ta", "4a", 0, 0, 0.3251], ["Ta", "8c", 0, 0.1618, 0.6637], ["Co", "8b", 0.25, 0.25, 0.4149]], "relaxed_in": "r²SCAN", "starting_structure": "a calculated one, made by putting other elements into a structure from the Materials Project or the Crystallography Open Database and relaxing it with the learned potential PET-OMat"}, "values": {"unscreened_plasma_energy_of_free_electrons_eV": 2.83, "least_unscreened_plasma_energy_over_polarisations_eV": 2.76, "polarisation_of_plasmon_and_onset": "none, as they are those of the mean ε", "lowest_plasmon_eV": 19.87, "interband_onset_eV": null, "reflectance_percent": {"450 nm": 55, "550 nm": 58, "633 nm": 60, "650 nm": 61}, "permittivity_at_633_nm": {"ε1": -1.9, "ε2": 28}, "interband_ε2": {"0.5 eV": 129, "0.75 eV": 69, "1 eV": 45, "1.25 eV": 42, "1.5 eV": 40, "2 eV": 28, "3 eV": 21, "5 eV": 12}, "plasmonic_quality_−ε1/ε2_at_633_nm": 0.07, "colour_CIELAB": {"L*": 81, "a*": 1, "b*": 3, "C*": 3}, "sunlight_absorbed_by_an_opaque_piece_percent": 37, "daylight_through_a_10_nm_film_percent": 17, "width_of_hyperbolic_range_eV": 0.0, "absorption_of_a_small_sphere_in_water_um2_per_um3": {"400 to 700 nm": 11, "700 to 1350 nm": 3.7}, "mean_interband_ε2_from_800_to_2500_nm": 59}, "ground_state": {"method": "r²SCAN", "program": "dft", "energy_above_hull_meV_per_atom": 59, "magnetic_order": "none"}, "notes_on_the_results": {"notes": ["The free electrons' plasma energy is 2.83 eV (2.8 along a, 2.9 along b and 2.8 along c). The mean ε₁ first rises through zero at 0.26 eV, but with an ε₂ of 217 that is too damped to count as a plasmon. The lowest zero that is sharp, or has little loss, is the plasmon at 19.87 eV.", "The mean ε₂ of the transitions between bands is already over 1 at 0.3 eV, the lowest energy that is looked at, so no onset is given. A clear window, in which it stays under 1 just above the plasmon, is looked for only where the plasmon lies under 5 eV.", "At 633 nm, by axis, ε is −4.4 + 25i along a, −2.3 + 31i along b and 1.1 + 30i along c. Depending on the polarisation, it reflects 60% along a, 62% along b and 59% along c, a contrast of 2 points by the unrounded values.", "The absorption of a small sphere of it in water has no strong, clear peak between 0.5 and 5 eV, but rises to 43 μm² per μm³ by 5 eV. The sphere's plasmon needs ε₁ near −3.5 and a small ε₂.", "From 0.98 eV to 1.49 eV, ε₁ is negative for one polarisation and positive for another, and that is the widest of several such stretches. But to count as hyperbolic it has to be larger in size than ε₂ in both, and no such range is 0.05 eV wide. Within that stretch it comes nearest at 1.08 eV, where ε is −4.8 + 47i along a, 4.6 + 49i along b and −1.8 + 37i along c."]}, "run_times": {"this_property": ["r²SCAN single point with independent-particle optics (6 atoms, 9×9×9 k-mesh, 103 bands, k·p interpolation between the k-points): 2.6 min on 4 vCPUs (AMD EPYC)."]}}